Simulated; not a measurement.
{"formula": "Fe2Pd6Ag", "space_group": "C2/m", "property": "magnetic moments under pressure", "method": {"name": "r²SCAN, from cells of slightly less and more volume with the shape and atoms relaxed, at 0 K", "program": "dft", "known_error": "In our tests of r²SCAN on three strongly magnetic metals, the net moment's fall with pressure was within 12% of the measured one in two of them, but three times too small in YFe₂, and in 29 crystals whose d ln m/d ln V was 1 or more, another meta-GGA found no magnetic order in half, and typically differed by a factor of two in the rest."}, "notes": ["The remaining notes are on the crystal's structure and ground state.", "r²SCAN puts the magnetic metals Cr, Fe and Co too low in energy beside many of their compounds, so one that has been made can seem unstable, most of all where that element is among its competing phases.", "r²SCAN can give a metal moments that are too large, or that the real one lacks, and can choose the wrong order."], "values": {"log_moment_slope_with_log_volume": 0.13, "hydrostatic_bulk_modulus_GPa": 166}, "structure": {"cell": {"a": 8.771, "b": 3.974, "c": 8.167, "beta": 111.55}, "sites": [["Fe", "4i", 0.3447, 0, 0.4388], ["Pd", "4i", 0.0251, 0, 0.3499], ["Pd", "4i", 0.3127, 0, 0.7558], ["Pd", "4i", 0.3411, 0, 0.119], ["Ag", "2a", 0, 0, 0]], "relaxed_in": "r²SCAN", "starting_structure": "a calculated one from the Alexandria database"}, "ground_state": {"method": "r²SCAN", "program": "dft", "energy_above_hull_meV_per_atom": 24, "magnetic_order": "ferromagnetic"}, "notes_on_the_results": {"notes": ["With 2% less and more volume (steps of 0.02 in ln V), and the shape and atoms relaxed, in the same magnetic order, the pressure changes by +3.49 and −3.13 GPa, which is a bulk modulus of 166 GPa. Each 1% of volume changes a by 0.35%, b by 0.37% and c by 0.31%, and the angles too.", "The integral of the spin density's size, which is 0.99 μB per atom, changes by −0.25% when squeezed and by +0.25% when stretched, so d ln m/d ln V is 0.13. The net moment changes by −0.017 and +0.017 μB per formula unit."]}, "run_times": {"this_property": ["r²SCAN relaxation in a fixed cell, 9 runs (9 atoms, 720 k-points, spin-polarised): from 28 s to 76 s (both of those: 3 steps) on 16 vCPUs, summing to 7.6 min."]}}